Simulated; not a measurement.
{"formula": "Sr3Cr2NbO9", "space_group": "P-3m1", "property": "altermagnetism and spin splitting", "method": {"name": "r²SCAN+U (U = 1 eV on Cr)", "program": "dft", "known_error": "Its classing of a given order agreed with a second analysis for all 137 antiferromagnets in our tests, so it is as sure as the calculated order and structure."}, "notes": ["These values belong to the calculated collinear order, which may well not be the real one, and another order would have others.", "The remaining notes are on the crystal's structure and ground state.", "r²SCAN+U can choose the wrong magnetic order, or give one to a crystal that really has none."], "caution": "The crystal's structure or ground state is in some doubt; see the notes after the results.", "values": {"is_altermagnet": false, "largest_spin_moment_within_a_sphere_μB": 2.0}, "structure": {"cell": {"a": 5.513, "c": 6.769}, "sites": [["Sr", "1a", 0, 0, 0], ["Sr", "2d", "1/3", "2/3", 0.322], ["Cr", "2d", "1/3", "2/3", 0.8425], ["Nb", "1b", 0, 0, 0.5], ["O", "3e", 0.5, 0, 0], ["O", "6i", 0.1683, 0.8317, 0.669]], "relaxed_in": "r²SCAN+U (U = 1 eV on Cr)", "starting_structure": "a calculated one from the Alexandria database"}, "ground_state": {"method": "r²SCAN+U", "program": "dft", "energy_above_hull_meV_per_atom": 17, "magnetic_order": "antiferromagnetic"}, "notes_on_the_results": {"notes": ["In the calculated order, spins are opposed in 2/3 of the Cr–Cr pairs at 3.83 Å and in 2/3 at 5.51 Å. The real crystal's pattern can be another.", "It isn't an altermagnet, since a translation takes one spin's atoms to the other's, which makes the two spins' bands the same at every k-point. None of the orders that were searched is one.", "The remaining notes are on the crystal's structure and ground state.", "The pattern of the opposed spins is in doubt, since the order that was lowest in rougher runs seems to lack a change of structure by which the ground state gained.", "In its magnetic order, a distortion strains the crystal by up to 1.0% and shifts atoms by up to 0.05 Å, which is averaged out in the structure that is given.", "In our tests on oxides of tetravalent or pentavalent Cr, so narrow a gap in r²SCAN with a U was typically a quarter of HSE06's. So it may be several times too narrow, though the only one that we could set against measurement was too wide."]}}